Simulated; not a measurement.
{"formula": "Ca2PdSi2", "space_group": "C2/m", "property": "orbital make-up of the electronic states", "method": {"name": "r²SCAN, with Löwdin's projections of the states", "program": "our DFT code", "known_error": "In our tests on 61 crystals, our DFT code and VASP agreed within 0.05 eV on a centre and 1 point on a share nine times in ten, but another choice of orbitals often changes a share by 10 to 60% of itself, and typically moves a centre by 0.1 eV, or by 0.3 for an early metal's d and 0.7 for a metal's p."}, "notes": ["Our DFT code projects the states on free atoms' orbitals, made orthogonal by Löwdin's method, and our own script averages over energy, so counts and shares are approximate.", "A shell's centre is the mean energy of the middle 80% of its filled states, over all its element's atoms, and its marks are the means around their 10% and 90% points. Its count includes its share of the bonds, so a formally empty shell has one too.", "Energies are from the Fermi level, and states are counted down to −12 eV, or −17 for Si 3p. A shell may have gaps between its marks, so its centre is a mean and needn't be a level. Weight in a distant band can pull a mark far out, and the centre too.", "Densities of states are of both spins, and are converged to about 5%, except beside narrow peaks and in dips. Those at the Fermi level are averaged over about 0.1 eV, so beside a steep edge they take in its tail.", "The rest of the states lies in shells that aren't named, such as most elements' outer s, or in no orbital, as between the atoms. Most metals' empty p shells aren't projected on, so their neighbours' counts and shares take in part of that weight.", "The empty d shell of Ca is projected on for the shares, and not for the counts.", "The d shell of Ca is wide enough to take in part of the neighbours' states, so its weight at the Fermi level can be too high."], "structure": {"cell": {"a": 10.505, "b": 4.359, "c": 10.406, "beta": 119}, "sites": [["Ca", "4i", 0.0044, 0, 0.3224], ["Ca", "4i", 0.1918, 0, 0.1113], ["Pd", "4i", 0.2702, 0, 0.6368], ["Si", "4i", 0.3662, 0, 0.4465], ["Si", "4i", 0.4922, 0, 0.1115]], "relaxed_in": "r²SCAN", "starting_structure": "a calculated one from the Open Quantum Materials Database"}, "values": {"filled_shells": {"Pd 4d": {"electrons_per_atom": 9.4, "centre_eV": -3.42, "lower_mark_eV": -4.6, "upper_mark_eV": -1.9}, "Si 3p": {"electrons_per_atom": 3.5, "centre_eV": -2.37, "lower_mark_eV": -5.2, "upper_mark_eV": -0.5}}, "states_at_the_fermi_level_per_eV_per_atom": 0.4, "mean_states_per_eV_per_atom_in_ranges_from_the_fermi_level": {"−1.5 to 0 eV": 0.54, "−0.3 to 0 eV": 0.45, "0 to 0.3 eV": 0.36, "0 to 1.5 eV": 0.35}, "shares_at_the_fermi_level_percent": {"Si 3p": 48, "Ca 3d": 29, "Pd 4d": 12, "the rest": 10}, "states_at_the_fermi_level_per_eV_per_atom_of_its_element": {"Ca 3d": 0.29, "Pd 4d": 0.24, "Si 3p": 0.48}}, "ground_state": {"method": "r²SCAN", "program": "our DFT code", "energy_above_hull_meV_per_atom": 25, "magnetic_order": "none"}, "notes_on_the_results": {"notes": ["Within 1.5 eV of the Fermi level the density of states, per eV and atom and averaged over about 0.1 eV, is highest (0.84) at +1.45 eV. Within 1.5 eV of the Fermi level it is lowest (0.21) at +1.00 eV."]}, "run_times": {"this_property": ["Our DFT code, r²SCAN single point with density of states, 2 runs (10 atoms, 9×9×9 k-mesh, 17×17×17 k-mesh for the density of states): 63 to 75 s each on 16 vCPUs (AMD EPYC).", "Of these, the runs added for the analysis of the shells (methods run: r²SCAN) used 20 vCPU-minutes.", "Of these, the runs added for the analysis of the Fermi level (methods run: r²SCAN) used 17 vCPU-minutes.", "A calculation may also rest on runs that weren't added for it."]}}